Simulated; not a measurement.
{"formula": "CaMg5Rh6", "space_group": "Immm", "property": "optical response and colour of a metal", "method": {"name": "r²SCAN", "program": "dft", "known_error": "In our tests on 21 metals, its reflectance near 633 nm missed the measured one by 4 percentage points in the median, but by 19 to 28 in copper, TiN and AuAl₂, and in an earlier test by 38 in VN."}, "notes": ["The spectrum is that of independent particles, without local fields or spin–orbit coupling. The free electrons' damping isn't calculated, but taken as 0.1 eV. The transitions between bands are smeared by 0.1 eV, and their lifetimes, which would smooth peaks and dips, are left out.", "A reflectance is a flat surface's at normal incidence, and the colour is that of its mirror reflection in daylight. They and ε are means over polarisations. The film is free-standing and has that mean ε, and the sunlight is AM1.5G. The sphere is far smaller than the wavelength, and a value for a range is a mean over photon energy.", "The lowest plasmon is taken as the first energy at which ε₁ rises through zero with an ε₂ under 2, or under 5 if that zero is sharp. The strongest peak of energy loss can lie far higher. Over 8 eV ε₁ often grazes zero, so the plasmon can be many eV wide, and another zero could have counted. Its energy hasn't been tested against measurement."], "structure": {"cell": {"a": 4.437, "b": 6.303, "c": 13.312}, "sites": [["Ca", "2a", 0, 0, 0], ["Mg", "2d", 0.5, 0, 0.5], ["Mg", "4i", 0, 0, 0.3309], ["Mg", "4j", 0.5, 0, 0.166], ["Rh", "4h", 0, 0.233, 0.5], ["Rh", "8l", 0, 0.2589, 0.1713]], "relaxed_in": "r²SCAN", "starting_structure": "a calculated one from the Alexandria database"}, "values": {"unscreened_plasma_energy_of_free_electrons_eV": 5.6, "least_unscreened_plasma_energy_over_polarisations_eV": 5.37, "polarisation_of_plasmon_and_onset": "none, as they are those of the mean ε", "lowest_plasmon_eV": 14.73, "interband_onset_eV": null, "reflectance_percent": {"450 nm": 50, "550 nm": 55, "633 nm": 58, "650 nm": 58}, "permittivity_at_633_nm": {"ε1": -6.1, "ε2": 12}, "interband_ε2": {"0.5 eV": 55, "0.75 eV": 33, "1 eV": 20, "1.25 eV": 13, "1.5 eV": 9.7, "2 eV": 12, "3 eV": 7.7, "5 eV": 5.6}, "plasmonic_quality_−ε1/ε2_at_633_nm": 0.49, "colour_CIELAB": {"L*": 79, "a*": 1, "b*": 5, "C*": 5}, "sunlight_absorbed_by_an_opaque_piece_percent": 32, "daylight_through_a_10_nm_film_percent": 36, "width_of_hyperbolic_range_eV": 0.0, "absorption_of_a_small_sphere_in_water_um2_per_um3": {"400 to 700 nm": 27, "700 to 1350 nm": 5.8}, "mean_interband_ε2_from_800_to_2500_nm": 23}, "ground_state": {"method": "r²SCAN", "program": "dft", "energy_above_hull_meV_per_atom": 56, "magnetic_order": "none"}, "notes_on_the_results": {"notes": ["The free electrons' plasma energy is 5.60 eV (5.5 along a, 5.9 along b and 5.4 along c). The mean ε₁ first rises through zero at 6.95 eV, but with an ε₂ of 2.8 that is too damped to count as a plasmon. With such a loss a zero counts only if its width is under a fifth of its energy, and this one's width is 2.68 eV. The lowest zero that is sharp, or has little loss, is the plasmon at 14.73 eV.", "Up to 8 eV, the mean ε₂ of the transitions between bands has a local peak of 12 at 2.0 eV. It is already over 1 at 0.3 eV, the lowest energy that is looked at, so no onset is given. A clear window, in which it stays under 1 just above the plasmon, is looked for only where the plasmon lies under 5 eV.", "At 633 nm, depending on the polarisation, it reflects 57% along a, 58% along b and 60% along c, a contrast of 3 points.", "The absorption of a small sphere of it in water has no strong, clear peak between 0.5 and 5 eV, but rises to 73 μm² per μm³ by 5 eV. The sphere's plasmon needs ε₁ near −3.5 and a small ε₂.", "From 6.32 eV to 7.20 eV, ε₁ is negative for one polarisation and positive for another, and that is the widest of several such stretches. But to count as hyperbolic it has to be larger in size than ε₂ in both, and no such range is 0.05 eV wide. Within that stretch it comes nearest at 7.00 eV, where ε is −0.34 + 2.4i along a, 0.46 + 3.4i along b and 0.16 + 2.7i along c."]}, "run_times": {"this_property": ["r²SCAN single point with independent-particle optics (12 atoms, 320 k-points, 160-point k-mesh for the optics, 175 bands, k·p interpolation between the k-points): 1.9 min on 4 vCPUs (AMD EPYC)."]}}